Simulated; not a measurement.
{"formula": "SrMgP2O7", "space_group": "P2_1/c", "property": "orbital make-up of the electronic states", "method": {"name": "r²SCAN, with Löwdin's projections of the states", "program": "our DFT code", "known_error": "In our tests on 61 crystals, our DFT code and VASP agreed within 0.05 eV on a centre and 1 point on a share nine times in ten, but another choice of orbitals often changes a share by 10 to 60% of itself, and typically moves a centre by 0.1 eV, or by 0.3 for an early metal's d and 0.7 for a metal's p."}, "notes": ["Our DFT code projects the states on free atoms' orbitals, made orthogonal by Löwdin's method, and our own script averages over energy, so counts and shares are approximate.", "A shell's centre is the mean energy of the middle 80% of its filled states, over all its element's atoms, and its marks are the means around their 10% and 90% points. Its count includes its share of the bonds, so a formally empty shell has one too.", "What a shell has below the lowest energy that is counted, as in the 2s bands of N, O and F, is left out, so its count can be short.", "Energies are from the valence-band top, and states are counted down to −12 eV. A shell may have gaps between its marks, so its centre is a mean and needn't be a level. Weight in a distant band can pull a mark far out, and the centre too.", "The shares of the highest filled and the lowest empty state are means over any states that are degenerate with them. Those within 0.3 eV can differ, since a flatter band nearby can outweigh that state.", "The empty d shell of Sr is projected on for the shares, and not for the counts.", "The d shell of Sr is wide enough to take in part of the neighbours' states, so its weight in the filled states can be too high.", "The remaining notes are on the crystal's structure and ground state.", "The gap in r²SCAN is typically 20 to 30% too narrow, by our tests."], "caution": "Some of these results are doubtful; see the notes after them.", "structure": {"cell": {"a": 5.312, "b": 8.291, "c": 13.748, "beta": 112.15}, "sites": [["Sr", "4e", 0.0077, 0.1609, 0.2213], ["Mg", "4e", 0.2854, 0.6493, 0.6089], ["P", "4e", 0.3355, 0.2, 0.02], ["P", "4e", 0.4218, 0.0352, 0.6672], ["O", "4e", 0.1081, 0.1892, 0.9123], ["O", "4e", 0.203, 0.0635, 0.7109], ["O", "4e", 0.2748, 0.0966, 0.1007], ["O", "4e", 0.312, 0.6165, 0.7642], ["O", "4e", 0.3239, 0.1143, 0.5526], ["O", "4e", 0.3797, 0.668, 0.4773], ["O", "4e", 0.4734, 0.6409, 0.1534]], "relaxed_in": "r²SCAN", "starting_structure": "a measured one from the Crystallography Open Database"}, "values": {"filled_shells": {"P 3p": {"electrons_per_atom": 1.1, "centre_eV": -4.85, "lower_mark_eV": -8.2, "upper_mark_eV": -2.4}, "O 2p": {"electrons_per_atom": 5.1, "centre_eV": -2.45, "lower_mark_eV": -5.9, "upper_mark_eV": -0.3}}, "shares_within_0.3_eV_of_the_valence_band_top_percent": {"O 2p": 97, "Sr 4d": 1, "the rest": 1}, "shares_within_0.3_eV_of_the_conduction_band_bottom_percent": {"Sr 4d": 3, "O 2p": 3, "P 3p": 1, "the rest": 93}, "shares_of_the_highest_filled_state_percent": {"O 2p": 97, "Sr 4d": 2, "the rest": 1}, "shares_of_the_lowest_empty_state_percent": {"Sr 4d": 3, "O 2p": 1, "P 3p": 1, "the rest": 95}}, "ground_state": {"method": "r²SCAN", "program": "our DFT code", "energy_above_hull_meV_per_atom": 0, "magnetic_order": "none"}, "notes_on_the_results": {"notes": ["The rest of the states lies in shells that aren't named, such as most elements' outer s, or in no orbital, as between the atoms. At the conduction-band bottom it is so large that the named shells are a poor description. Most metals' empty p shells aren't projected on, so their neighbours' counts and shares take in part of that weight."]}, "run_times": {"this_property": ["Our DFT code, r²SCAN single point with density of states, 2 runs (44 atoms, 45 k-points, 385-point k-mesh for the density of states): 80 s each on 16 vCPUs (AMD EPYC).", "Of these, the runs added for the analysis of the shells (methods run: r²SCAN) used 21 vCPU-minutes.", "Of these, the runs added for the analysis of the band edges (methods run: r²SCAN) used 21 vCPU-minutes.", "A calculation may also rest on runs that weren't added for it."]}}